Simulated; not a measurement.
{"formula": "CaRhPd2Ga4", "space_group": "R-3m", "property": "relaxed structure and formation energy", "method": {"name": "r²SCAN", "program": "dft", "known_error": "On alloys and other crystals with few anions or none in our tests, it missed measured formation enthalpies by 0.05 eV per atom and volumes by 1.5% on average. Its competing phases and elements may have used any of our builds. Put on one zero, their energies agreed within 0.13 meV per atom in nine of ten, but about one magnetic run in fifty ended in another state."}, "notes": ["A learned potential took the relaxation's first steps, and DFT finished it. No distortion of lower symmetry was looked for, except any that an order of spins or orbitals brings, so the crystal may be unstable against one.", "The hull is built from a list of measured and predicted phases of these elements, in the same method. Most of those were relaxed by a learned potential and then loosely by DFT, which in a few left the potential's cell as it was.", "In our tests the cohesive energies of 22 transition metals missed by 0.4 eV per atom on average, and a compound carries its elements' errors in proportion.", "The states at the Fermi level are averaged over about 0.1 eV.", "A label such as Ga1 counts that element's sites, in the structure's order.", "Our list of phases has no other structure of this formula, so none was compared."], "structure": {"cell": {"a": 4.221, "c": 27.218}, "sites": [["Ca", "3a", 0, 0, 0], ["Rh", "3b", 0, 0, 0.5], ["Pd", "6c", 0, 0, 0.233], ["Ga", "6c", 0, 0, 0.134], ["Ga", "6c", 0, 0, 0.4034]], "relaxed_in": "r²SCAN", "before_relaxation": {"source": "a calculated one from the Alexandria database", "space_group": "R-3m", "cell": {"a": 4.269, "c": 27.156}, "sites": [["Ca", "3a", 0, 0, 0], ["Rh", "3b", 0, 0, 0.5], ["Pd", "6c", 0, 0, 0.2346], ["Ga", "6c", 0, 0, 0.1333], ["Ga", "6c", 0, 0, 0.4015]]}}, "values": {"formation_energy_eV_per_atom": -0.631, "energy_above_hull_meV_per_atom": 89, "cohesive_energy_eV_per_atom": 4.02, "band_gap_eV": 0.0, "states_at_fermi_level_per_eV_per_atom": 0.44, "unenhanced_sommerfeld_coefficient_mJ_per_K2_per_mol_of_atoms": 1.04, "density_g_per_cm3": 7.53, "volume_Å3_per_atom": 17.5, "magnetic_order": "none", "dimensions_of_bonding": 3, "is_polar": false, "nearest_neighbours_Å": {"Pd–Ga": 2.57, "Rh–Ga": 2.59, "Ca–Ga": 3.09}, "neighbours": {"Ca": "6 Ga at 3.09 Å [octahedron, angles 86 to 94°]", "Rh": "8 Ga (6 at 2.59 and 2 at 2.63 Å) and 6 Pd at 3.03 Å", "Pd": "7 Ga (3 at 2.57, 3 at 2.60 and 1 at 2.69 Å) and 3 Rh at 3.03 Å", "Ga1": "3 Rh at 2.59 Å, 4 Pd (3 at 2.60 and 1 at 2.69 Å) and 6 Ga (3 at 2.99 and 3 at 3.02 Å)", "Ga2": "3 Pd at 2.57 Å, 1 Rh at 2.63 Å, 3 Ga at 2.99 Å and 3 Ca at 3.09 Å"}, "shortest_distances_of_other_pairs_Å": {"Ca–Pd": 3.66}, "lowest_mixture_of_other_formulas": [{"formula": "Ca2Rh3Ga9", "space_group": "C2/c", "share_of_atoms": 0.438, "formation_energy_eV_per_atom": -0.653, "structure_is_from": "Alexandria"}, {"formula": "CaPd3Ga2", "space_group": "Imma", "share_of_atoms": 0.375, "formation_energy_eV_per_atom": -0.818, "structure_is_from": "our own calculations"}, {"formula": "PdGa", "space_group": "P2_13", "share_of_atoms": 0.125, "formation_energy_eV_per_atom": -0.656, "structure_is_from": "the Materials Project"}, {"formula": "RhGa", "space_group": "Pm-3m", "share_of_atoms": 0.062, "formation_energy_eV_per_atom": -0.727, "structure_is_from": "the Materials Project"}], "energy_above_that_mixture_meV_per_atom": 89}, "notes_on_the_results": {"notes": ["The formation energy is relative to fcc Ca, fcc Rh, fcc Pd (ferromagnetic in r²SCAN, unlike the real metal; the moments lower that metal by about 10 meV per Pd atom) and α-Ga.", "No lower state came from starting with parallel or opposed spins."]}, "run_times": {"relaxation_and_ground_state": ["The learned potential PET-MAD, first guess at the structure, which DFT may not use (8 atoms): 16 s on 4 vCPUs (AMD EPYC).", "r²SCAN single point, 7 runs (8 atoms): from 7 s (338 k-points, light settings) to 15 s (338 k-points, spin-polarised, light settings) on 4 vCPUs, summing to 73 s.", "r²SCAN single point, 3 runs (16 atoms, spin-polarised, light settings): from 9 s (169 k-points) to 63 s (196 k-points) on 16 vCPUs, summing to 92 s.", "r²SCAN relaxation (8 atoms, 338 k-points, 5 steps): 7 s on 16 vCPUs (AMD EPYC).", "r²SCAN single point with band energies (8 atoms, 392 k-points, bands at 180 k-points): 12 s on 16 vCPUs (Intel Xeon).", "Together these used 36 vCPU-minutes."]}}